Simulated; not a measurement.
{"series": "Scattering at the faces of NiSi (MnP type), with one adsorbed F in the cell", "what_changes": "the face", "about": "These values are gathered from the members' own records, and the series may have further members that aren't given here. A pair of members is compared in the methods that have both. The methods disagree on it if two put it in opposite orders, each by more than any stated margin, and it's otherwise too close to tell if one is within that margin. Signs are counted likewise. A percentage is null where the mean size is within the margin. Agreement between methods doesn't show that they're right.", "quantities": [{"quantity": "the defect's cross-section, in Å²", "methods_and_checks": ["Plane-wave PAW DFT in the DFT code gave the probabilities with which the face reflects each Bloch state at the Fermi level of a half-infinite crystal into each other one. Boltzmann's equation then gave what that costs a current along the face, with the crystal's own band velocities and one mean free path for all states. Nothing is fitted. Structures were relaxed in r²SCAN (with rVV10 under a sheet), in cells about 1 nm wide, but for steps and ordered layers. A learned potential first relaxed any defects and roughness, and annealed or melted any cover that was laid at random, which may have ordered. All methods share those structures. Faces and their endings were chosen by their geometry, and not by their energies. drift_lost is 0 for a face that keeps every electron's velocity along it, and 1 for a diffuse one, and it passes 1 where electrons are turned back. One minus it is the specularity that gives a thick film the same resistivity under Fuchs' boundary condition on this crystal's own Fermi surface. That isn't the one that the free-electron formula would fit, nor the share that keeps its wavevector. The added resistivity times the thickness is for one such face on a film that is much thicker than the mean free path, and doesn't depend on that path. Both are means over the current's directions in the face, unless one is named. A point defect's cross-section is the rise in drift_lost over the flat bare face's, times the area for each defect. The atoms are frozen. Left out are roughness on scales beyond the cell, any conduction by surface states or by a covering layer itself, collisions while an electron lingers at the face, and a thin film's own quantised bands. This method missed its lab check. The main method differed from 14 measured rises in resistivity of thin single-crystal films, of 6 elemental metals, by a factor of 1.8 on average (all too low), with a guessed roughness or cover and the other face diffuse. In the one magnet it was over fourfold too low. It differed from 12 measured effects of covering or roughening a face by a factor of 2.0 on average, and on differences between one metal's covers did hardly better than predicting none. Nearly all of those measurements are from one laboratory. No compound has a firm check. Earlier calculations of scattering at faces missed too. For adsorbates in eight small cells, a cutoff of 570 eV, a thicker slab and a denser self-consistent mesh each moved drift_lost by at most 1.5%, four times the summed k-points by at most 3% (but one bare face's by 7%), and a deeper and finer relaxation by at most 6%. Cells 1.5 times as wide moved it by at most 3% for four rough faces and by +13% for an oxidised one, and raised four lone adsorbates' cross-sections by 0 to 23%. A smearing of 0.2 eV can itself change a face's reflections. Quantum wave packets, in tight-binding models fitted to DFT, were run on wide unrelaxed films 4 to 10 nm thick, with a lifetime of 15 fs. Their rise over the bulk's resistivity was the following multiple of this model's for the same finite film: 1.07 to 1.4 for rough Cu(111) and Cu(100), 1.4 to 1.6 for rough Rh(111), 1.6 to 2.4 for rough Mo(100), 0.8 to 0.9 for flat Cu(111), 1.2 to 1.3 for flat Rh(111), and 1.6 to 1.9 for flat Mo(100). On flat Cu(100) they gave a rise of 2 to 4%, where this model gives under 0.5%."], "members": [{"member": "NiSi(001), ending in Si that lies 0.59 Å above the next layer, of Ni", "note": "It has one in each 103 Å². In this cell the flat bare face is reconstructed, with its outermost atoms 0.31 Å rms off the crystal's period. It may differ in another cell or when warm. Its own record has a further doubt.", "r²SCAN": 2.1, "PBEsol": 1.6, "LAK": 1.9}, {"member": "NiSi(010)", "note": "It has one in each 114 Å².", "r²SCAN": 19.8, "PBEsol": 18.9, "LAK": 19.0}], "agreement": {"margin": 1.5, "all methods": {"on_each_member's_sign": {"agree": 2, "disagree": 0}, "on_each_pair's_order": {"agree": 1, "disagree": 0}}, "PBEsol against r²SCAN": {"on_each_member's_sign": {"agree": 2, "disagree": 0}, "on_each_pair's_order": {"agree": 1, "disagree": 0}, "mean_difference": -0.7, "mean_absolute_difference_as_percent_of_the_mean_size": 6.4, "mean_absolute_difference_in_changes_between_members_as_percent_of_their_mean_size": 2.3}, "LAK against r²SCAN": {"on_each_member's_sign": {"agree": 2, "disagree": 0}, "on_each_pair's_order": {"agree": 1, "disagree": 0}, "mean_difference": -0.5, "mean_absolute_difference_as_percent_of_the_mean_size": 4.6, "mean_absolute_difference_in_changes_between_members_as_percent_of_their_mean_size": 3.4}}}, {"quantity": "the rise in resistivity times thickness for one defect on each nm², in µΩ cm nm", "methods_and_checks": ["Plane-wave PAW DFT in the DFT code gave the probabilities with which the face reflects each Bloch state at the Fermi level of a half-infinite crystal into each other one. Boltzmann's equation then gave what that costs a current along the face, with the crystal's own band velocities and one mean free path for all states. Nothing is fitted. Structures were relaxed in r²SCAN (with rVV10 under a sheet), in cells about 1 nm wide, but for steps and ordered layers. A learned potential first relaxed any defects and roughness, and annealed or melted any cover that was laid at random, which may have ordered. All methods share those structures. Faces and their endings were chosen by their geometry, and not by their energies. drift_lost is 0 for a face that keeps every electron's velocity along it, and 1 for a diffuse one, and it passes 1 where electrons are turned back. One minus it is the specularity that gives a thick film the same resistivity under Fuchs' boundary condition on this crystal's own Fermi surface. That isn't the one that the free-electron formula would fit, nor the share that keeps its wavevector. The added resistivity times the thickness is for one such face on a film that is much thicker than the mean free path, and doesn't depend on that path. Both are means over the current's directions in the face, unless one is named. A point defect's cross-section is the rise in drift_lost over the flat bare face's, times the area for each defect. The atoms are frozen. Left out are roughness on scales beyond the cell, any conduction by surface states or by a covering layer itself, collisions while an electron lingers at the face, and a thin film's own quantised bands. This method missed its lab check. The main method differed from 14 measured rises in resistivity of thin single-crystal films, of 6 elemental metals, by a factor of 1.8 on average (all too low), with a guessed roughness or cover and the other face diffuse. In the one magnet it was over fourfold too low. It differed from 12 measured effects of covering or roughening a face by a factor of 2.0 on average, and on differences between one metal's covers did hardly better than predicting none. Nearly all of those measurements are from one laboratory. No compound has a firm check. Earlier calculations of scattering at faces missed too. For adsorbates in eight small cells, a cutoff of 570 eV, a thicker slab and a denser self-consistent mesh each moved drift_lost by at most 1.5%, four times the summed k-points by at most 3% (but one bare face's by 7%), and a deeper and finer relaxation by at most 6%. Cells 1.5 times as wide moved it by at most 3% for four rough faces and by +13% for an oxidised one, and raised four lone adsorbates' cross-sections by 0 to 23%. A smearing of 0.2 eV can itself change a face's reflections. Quantum wave packets, in tight-binding models fitted to DFT, were run on wide unrelaxed films 4 to 10 nm thick, with a lifetime of 15 fs. Their rise over the bulk's resistivity was the following multiple of this model's for the same finite film: 1.07 to 1.4 for rough Cu(111) and Cu(100), 1.4 to 1.6 for rough Rh(111), 1.6 to 2.4 for rough Mo(100), 0.8 to 0.9 for flat Cu(111), 1.2 to 1.3 for flat Rh(111), and 1.6 to 1.9 for flat Mo(100). On flat Cu(100) they gave a rise of 2 to 4%, where this model gives under 0.5%."], "members": [{"member": "NiSi(001), ending in Si that lies 0.59 Å above the next layer, of Ni", "note": "It has one in each 103 Å². In this cell the flat bare face is reconstructed, with its outermost atoms 0.31 Å rms off the crystal's period. It may differ in another cell or when warm. Its own record has a further doubt.", "r²SCAN": 0.37, "PBEsol": 0.28, "LAK": 0.34}, {"member": "NiSi(010)", "note": "It has one in each 114 Å².", "r²SCAN": 4.28, "PBEsol": 4.11, "LAK": 4.14}], "agreement": {"margin": 0.2, "all methods": {"on_each_member's_sign": {"agree": 2, "disagree": 0}, "on_each_pair's_order": {"agree": 1, "disagree": 0}}, "PBEsol against r²SCAN": {"on_each_member's_sign": {"agree": 2, "disagree": 0}, "on_each_pair's_order": {"agree": 1, "disagree": 0}, "mean_difference": -0.13, "mean_absolute_difference_as_percent_of_the_mean_size": 5.6, "mean_absolute_difference_in_changes_between_members_as_percent_of_their_mean_size": 2.0}, "LAK against r²SCAN": {"on_each_member's_sign": {"agree": 2, "disagree": 0}, "on_each_pair's_order": {"agree": 1, "disagree": 0}, "mean_difference": -0.085, "mean_absolute_difference_as_percent_of_the_mean_size": 3.7, "mean_absolute_difference_in_changes_between_members_as_percent_of_their_mean_size": 2.8}}}]}